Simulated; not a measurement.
{"formula": "Cu3Ag", "space_group": "R-3m", "property": "orbital make-up of the electronic states", "method": {"name": "r²SCAN, with Löwdin's projections of the states", "program": "our DFT code", "known_error": "In our tests on 61 crystals, our DFT code and VASP agreed within 0.05 eV on a centre and 1 point on a share nine times in ten, but another choice of orbitals often changes a share by 10 to 60% of itself, and typically moves a centre by 0.1 eV, or by 0.3 for an early metal's d and 0.7 for a metal's p."}, "notes": ["Our DFT code projects the states on free atoms' orbitals, made orthogonal by Löwdin's method, and our own script averages over energy, so counts and shares are approximate.", "A shell's centre is the mean energy of the middle 80% of its filled states, over all its element's atoms, and its marks are the means around their 10% and 90% points. Its count includes its share of the bonds, so a formally empty shell has one too.", "Energies are from the Fermi level, and states are counted down to −12 eV. A shell may have gaps between its marks, so its centre is a mean and needn't be a level. Weight in a distant band can pull a mark far out, and the centre too.", "Densities of states are of both spins, and are converged to about 5%, except beside narrow peaks and in dips. Those at the Fermi level are averaged over about 0.1 eV, so beside a steep edge they take in its tail."], "caution": "Some of these results are doubtful; see the notes after them.", "values": {"filled_shells": {"Cu 3d": {"electrons_per_atom": 9.8, "centre_eV": -2.78, "lower_mark_eV": -4.2, "upper_mark_eV": -1.7}, "Ag 4d": {"electrons_per_atom": 9.8, "centre_eV": -5.33, "lower_mark_eV": -6.9, "upper_mark_eV": -3.3}}, "states_at_the_fermi_level_per_eV_per_atom": 0.28, "mean_states_per_eV_per_atom_in_ranges_from_the_fermi_level": {"−1.5 to 0 eV": 0.32, "−0.3 to 0 eV": 0.29, "0 to 0.3 eV": 0.28, "0 to 1.5 eV": 0.26}, "shares_at_the_fermi_level_percent": {"Cu 3d": 26, "Ag 4d": 4, "the rest": 70}, "states_at_the_fermi_level_per_eV_per_atom_of_its_element": {"Cu 3d": 0.094, "Ag 4d": 0.044}}, "structure": {"cell": {"a": 2.669, "c": 50.88}, "sites": [["Cu", "3a", 0, 0, 0], ["Cu", "3b", 0, 0, 0.5], ["Cu", "6c", 0, 0, 0.1277], ["Cu", "6c", 0, 0, 0.2445], ["Ag", "6c", 0, 0, 0.3777]], "relaxed_in": "r²SCAN", "starting_structure": "a calculated one from the Open Quantum Materials Database"}, "ground_state": {"method": "r²SCAN", "program": "our DFT code", "energy_above_hull_meV_per_atom": 116, "magnetic_order": "none"}, "notes_on_the_results": {"notes": ["Within 1.5 eV of the Fermi level the density of states, per eV and atom and averaged over about 0.1 eV, is highest (0.82) at the lower end of that range. Within 1.5 eV of the Fermi level it is lowest (0.24) at +1.15 eV.", "The rest of the states lies in shells that aren't named, such as most elements' outer s, or in no orbital, as between the atoms. At the Fermi level it is so large that the named shells are a poor description. Most metals' empty p shells aren't projected on, so their neighbours' counts and shares take in part of that weight.", "The remaining notes are on the crystal's structure and ground state.", "Another structure of this formula, one from OQMD in space group P4/nmm, lies 58 meV per atom below the crystal."]}, "run_times": {"this_property": ["Our DFT code, r²SCAN single point with density of states (8 atoms, 15×15×15 k-mesh, 28×28×28 k-mesh for the density of states): 2.0 min on 16 vCPUs (Intel Xeon)."]}}